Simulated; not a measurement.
{"formula": "HgCdSe2", "space_group": "Cm", "property": "electric field gradients and quadrupole couplings", "method": {"name": "r²SCAN+rVV10", "program": "dft", "known_error": "These runs use's own PAW data, which differ from the ground state's."}, "notes": ["The gradients are for atoms at rest. Vzz is the tensor's principal value of largest size. A coupling is the size of eQVzz/h, for the isotope's tabulated quadrupole moment Q (Stone, IAEA, INDC(NDS)-0833, 2021). A site's number counts its element's sites in the structure's order.", "Spin–orbit coupling is left out, which can move the gradients at and beside Hg. In our tests it moved some heavy elements' by next to nothing, and Bi's in Bi₂Se₃ by over half.", "The remaining notes are on the crystal's structure and ground state.", "With spin–orbit coupling a gap in r²SCAN+rVV10 is usually too narrow, so it needn't be nearer the real one than the gap without."], "caution": "Some of these results are doubtful; see the notes after them.", "values": {"sites": {"Hg1": {"Vzz_1e21_V_per_m2": -0.66, "asymmetry": 0.5, "Vzz_axis": "at 13° to its shortest bond (to Se)", "isotope": "201Hg", "quadrupole_coupling_size_MHz": 6.21, "highest_NQR_line_MHz": 3.23}, "Hg2": {"Vzz_1e21_V_per_m2": -0.6, "asymmetry": 0.33, "Vzz_axis": "at 36° to its shortest bond (to Se)", "isotope": "201Hg", "quadrupole_coupling_size_MHz": 5.61, "highest_NQR_line_MHz": 2.86}, "Cd1": {"Vzz_1e21_V_per_m2": 0.47, "asymmetry": 0.18}, "Cd2": {"Vzz_1e21_V_per_m2": 0.45, "asymmetry": 0.71}, "Se1": {"Vzz_1e21_V_per_m2": 5.43, "asymmetry": 0.96}, "Se2": {"Vzz_1e21_V_per_m2": -5.59, "asymmetry": 0.01}, "Se3": {"Vzz_1e21_V_per_m2": 5.55, "asymmetry": 0.95}, "Se4": {"Vzz_1e21_V_per_m2": 5.37, "asymmetry": 0.0}}}, "structure": {"cell": {"a": 14.368, "b": 4.334, "c": 7.486, "beta": 100.07}, "sites": [["Hg", "2a", 0, 0, 0], ["Hg", "2a", 0.2498, 0, 0.747], ["Cd", "2a", 0.5001, 0, 0.4979], ["Cd", "2a", 0.7504, 0, 0.2469], ["Se", "2a", 0.1885, 0, 0.0624], ["Se", "2a", 0.4379, 0, 0.8098], ["Se", "2a", 0.6865, 0, 0.5573], ["Se", "2a", 0.9371, 0, 0.3139]], "relaxed_in": "r²SCAN+rVV10", "starting_structure": "a calculated one from the Alexandria database"}, "ground_state": {"method": "r²SCAN+rVV10", "program": "dft", "energy_above_hull_meV_per_atom": 17, "magnetic_order": "none"}, "notes_on_the_results": {"notes": ["We haven't compared a gradient at Hg1 and Hg2 with measurement, so the known error doesn't cover it.", "Where the asymmetry is near 1, Vzz's sign and axis say little.", "The remaining notes are on the crystal's structure and ground state.", "In r²SCAN+rVV10, a gap as narrow as this crystal's is often half the real one, or less."]}, "run_times": {"this_property": ["r²SCAN+rVV10 single point with electric field gradients (8 atoms, 200 k-points): 91 s on 4 vCPUs (Intel Xeon)."]}}